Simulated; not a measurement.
{"formula": "Ni4Pt3", "space_group": "I4/mmm", "property": "relaxed structure and formation energy", "method": {"name": "r²SCAN", "program": "dft", "known_error": "On magnetic metals in our tests, it missed measured formation enthalpies by 0.08 eV per atom and volumes by 2% on average. Its competing phases and elements may have used any of our builds. Put on one zero, their energies agreed within 0.13 meV per atom in nine of ten, but about one magnetic run in fifty ended in another state."}, "notes": ["A learned potential took the relaxation's first steps, and DFT finished it. No distortion of lower symmetry was looked for, except any that an order of spins or orbitals brings, so the crystal may be unstable against one.", "The values with spin–orbit coupling rest on a further run, with no atom moved and the spins started along c. All the others leave it out.", "The hull is built from a list of measured and predicted phases of these elements, in the same method. Most of those were relaxed by a learned potential and then loosely by DFT, which in a few left the potential's cell as it was.", "In our tests the cohesive energies of 22 transition metals missed by 0.4 eV per atom on average, and a compound carries its elements' errors in proportion.", "The states at the Fermi level are averaged over about 0.1 eV.", "A label such as Ni1 counts that element's sites, in the structure's order.", "The formation energy is relative to ferromagnetic fcc Ni and fcc Pt.", "r²SCAN can give a metal moments that are too large, or that the real one lacks, and can choose the wrong order."], "caution": "Some of these results are doubtful; see the notes after them.", "structure": {"cell": {"a": 2.697, "c": 24.522}, "sites": [["Ni", "4e", 0, 0, 0.1348], ["Ni", "4e", 0, 0, 0.4265], ["Pt", "2a", 0, 0, 0], ["Pt", "4e", 0, 0, 0.293]], "relaxed_in": "r²SCAN", "before_relaxation": {"source": "a calculated one from the Alexandria database", "space_group": "I4/mmm", "cell": {"a": 2.713, "c": 24.948}, "sites": [["Ni", "4e", 0, 0, 0.1354], ["Ni", "4e", 0, 0, 0.427], ["Pt", "2a", 0, 0, 0], ["Pt", "4e", 0, 0, 0.2924]]}}, "values": {"formation_energy_eV_per_atom": -0.06, "energy_above_hull_meV_per_atom": 59, "cohesive_energy_eV_per_atom": 5.15, "band_gap_eV": 0.0, "states_at_fermi_level_per_eV_per_atom": 0.84, "unenhanced_sommerfeld_coefficient_mJ_per_K2_per_mol_of_atoms": 1.98, "density_g_per_cm3": 15.27, "volume_Å3_per_atom": 12.74, "magnetic_order": "ferromagnetic", "kind_of_order_is_decided_in_this_method": false, "net_moment_μB_per_formula_unit": 3.93, "formation_energy_with_spin_orbit_eV_per_atom": -0.053, "band_gap_with_spin_orbit_eV": 0.0, "states_at_fermi_level_with_spin_orbit_per_eV_per_atom": 0.91, "dimensions_of_bonding": 3, "is_polar": false, "nearest_neighbours_Å": {"Ni–Ni": 2.43, "Ni–Pt": 2.6}, "neighbours": {"Ni1": "8 Ni (4 at 2.43 and 4 at 2.70 Å) and 4 Pt at 2.60 Å [cuboctahedron]", "Ni2": "8 Ni (4 at 2.43 and 4 at 2.70 Å) and 4 Pt at 2.62 Å [cuboctahedron]", "Pt1": "8 Ni at 2.62 Å and 4 Pt at 2.70 Å [cuboctahedron]", "Pt2": "4 Ni at 2.60 Å and 8 Pt (4 at 2.70 and 4 at 2.84 Å) [cuboctahedron]"}, "lowest_mixture_of_other_formulas": [{"formula": "NiPt", "space_group": "P4/mmm", "share_of_atoms": 0.714, "formation_energy_eV_per_atom": -0.132, "structure_is_from": "the Materials Project"}, {"formula": "Ni3Pt", "space_group": "Pm-3m", "share_of_atoms": 0.286, "formation_energy_eV_per_atom": -0.09, "structure_is_from": "the Materials Project"}], "energy_above_that_mixture_meV_per_atom": 59}, "notes_on_the_results": {"notes": ["Another structure of this formula, one from Alexandria in space group Immm, lies 53 meV per atom below the crystal. That structure has a formation energy of −0.113 eV per atom and 12.8 Å³ per atom, and is listed with 7 atoms in its primitive cell. On its own mesh of k-points, that structure's gap is zero in r²SCAN.", "The magnetic order is undecided, since the lowest states are too close to rank with confidence."]}, "run_times": {"relaxation_and_ground_state": ["The learned potential PET-OMat, first guess at the structure, which DFT may not use (7 atoms): 10 s on 4 vCPUs (AMD EPYC).", "r²SCAN single point, 16 runs: from 9 s (7 atoms, 121 k-points, spin-polarised) to 31 s (14 atoms, 242 k-points, spin-polarised, light settings) on 4 vCPUs (AMD EPYC), summing to 5.3 min.", "r²SCAN single point, 9 runs (spin-polarised): from 17 s (14 atoms, 256 k-points, light settings) to 29 s (28 atoms, 144 k-points, light settings) on 16 vCPUs (AMD EPYC), summing to 3.2 min.", "r²SCAN relaxation (7 atoms, 400 k-points, spin-polarised, 5 steps): 12 s on 16 vCPUs (AMD EPYC).", "r²SCAN single point (14 atoms, 324 k-points, spin-polarised, light settings): 2.1 min on 16 vCPUs (AMD EPYC).", "r²SCAN single point with band energies (7 atoms, 968 k-points, bands at 218 k-points, spin-polarised): 21 s on 16 vCPUs (AMD EPYC).", "r²SCAN single point with density of states (7 atoms, 288 k-points, 2,304-point k-mesh for the density of states, spin-polarised): 13 s on 16 vCPUs (AMD EPYC).", "r²SCAN+SOC single point with density of states (7 atoms, 288 k-points, 2,304-point k-mesh for the density of states): 27 s on 16 vCPUs (AMD EPYC).", "Together these used 2.1 vCPU-hours."]}}